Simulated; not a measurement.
{"formula": "Co5SiB2", "space_group": "I4/mcm", "property": "plasma frequency and Fermi velocity", "method": {"name": "r²SCAN", "program": "The DFT code and BoltzTraP2 26.3.1", "known_error": "In our tests on 28 metals, its plasma frequencies missed the measured ones by 13% in the median and were mostly too high, most of all in the magnets Fe and FeSn, at 1.7 and 2.6 times the measured."}, "notes": ["BoltzTraP2 interpolated the bands from 2266 irreducible k-points. The sums over the Fermi surface are at 300 K, without spin–orbit coupling. The plasma frequency is Drude's, unscreened. All electrons are taken to have one mean free path λ, which isn't calculated. Correlations that make electrons heavier are left out.", "These are the figures of the magnetic order that is given, and can change much with that order.", "The remaining notes are on the crystal's structure and ground state.", "r²SCAN puts the magnetic metals Cr, Fe and Co too low in energy beside many of their compounds, so one that has been made can seem unstable, most of all where that element is among its competing phases.", "r²SCAN can give a metal moments that are too large, or that the real one lacks, and can choose the wrong order."], "caution": "The crystal's structure or ground state is in some doubt; see the notes after the results.", "values": {"plasma_frequency_eV": 3.52, "rms_fermi_velocity_1e5_m_per_s": 3.54, "resistivity_times_mean_free_path_1e-16_ohm_m2": 16.7, "lowest_plasma_frequency_eV": 3.37, "highest_plasma_frequency_eV": 3.6, "resistivity_times_mean_free_path_along_best_axis_1e-16_ohm_m2": 16.6, "resistivity_times_mean_free_path_along_worst_axis_1e-16_ohm_m2": 16.8, "spin_polarisation_of_current_percent": 81}, "structure": {"cell": {"a": 5.504, "c": 9.757}, "sites": [["Co", "4c", 0, 0, 0], ["Co", "16l", 0.1624, 0.6624, 0.137], ["Si", "4a", 0, 0, 0.25], ["B", "8h", 0.3727, 0.8727, 0]], "relaxed_in": "r²SCAN", "starting_structure": "a calculated one, made by putting other elements into a structure from the Materials Project or the Crystallography Open Database and relaxing it with the learned potential PET-OMat"}, "ground_state": {"method": "r²SCAN", "program": "dft", "energy_above_hull_meV_per_atom": 17, "magnetic_order": "ferromagnetic", "kind_of_order_is_decided_in_this_method": false}, "notes_on_the_results": {"notes": ["The plasma frequency is 3.60 eV in the ab plane and 3.37 along c, with a root mean square of 3.52.", "The resistivity times λ is 16.6 × 10⁻¹⁶ Ω m² in the ab plane and 16.8 along c, with a harmonic mean of 16.7.", "The mean plasma frequency is 3.35 eV for the majority spin and 1.10 eV for the minority spin, which add in squares. In these sums the two spins have 0.17 and 0.18 states per eV and atom, with root-mean-square velocities of 4.82 and 1.54 × 10⁵ m/s. With one relaxation time, the current's spin polarisation is 81%, in favour of the majority spin.", "The remaining notes are on the crystal's structure and ground state.", "The magnetic order is undecided, since the lowest states are too close to rank with confidence."]}, "run_times": {"this_property": ["r²SCAN single point with band energies, 16 runs (16 atoms, 600 k-points, spin-polarised): from 18 s (bands at 66 k-points) to 48 s (bands at 378 k-points) on 16 vCPUs (AMD EPYC), summing to 9.5 min.", "BoltzTraP2, band interpolation and Boltzmann transport, 5 runs (16 atoms, 16 bands): from 10 s (66 irreducible k-points) to 59 s (2,266 irreducible k-points) on 4 vCPUs (AMD EPYC), summing to 2.0 min.", "Together these used 2.7 vCPU-hours."]}}